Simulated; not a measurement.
{"material": "amorphous SiO₂/largely crystalline HfO₂ with an oxide layer of 50% Nb and 50% Tl", "family": "dipole layers between amorphous silica and largely crystalline hafnia", "design": {"dopant": "Nb", "codopant": "Tl", "share": 50}, "added_cations_1e14_per_cm2": {"Nb": 3.63, "Tl": 3.63}, "method": "Learned potentials made this structure. NEP89 quenched the two films, and PET-MAD relaxed them, and then, with every mass set to 25 u, melted the middle of the stack at 5000 K, held it at 3200 K for 4.5 ps, cooled it to 1400 K in 9 ps and then to 100 K, and relaxed it. r²SCAN at 500 eV (PAW, Γ point, dipole correction) then relaxed it for up to 12 steps, towards 0.12 eV/Å. Atoms tagged 0 stayed where the potentials put them, and those tagged 2 moved as one body. The undoped stacks' and crystalline oxides' values were calculated beforehand in the DFT code, with the same PAW files. A threshold shift is the vacuum step of a blank, which is the same stack with a layer of HfO₂, less this stack's.", "check_against_measurements": "This method missed its check: for six elements, differences between mean shifts were 0.32 V off, where 0.25 was allowed and predicting no change gives 0.44. That supports a large change's direction, and not its size. The other quantities are unchecked. No measured shift was compared for Nb. No measured shift was compared for Tl.", "limits": "There is no silicon channel, gate metal or fixed charge, and the layer was put at the interface by hand. The potentials have no explicit long-range electrostatics. PET-MAD's energies favour large dipoles more than r²SCAN's do, so it probably exaggerates differences between layers. The slab's free faces can set its gap. The melt's height is fixed by an assumed volume for each oxide, which the added thickness mostly repeats.", "note": "This is one small glass. Its step scatters from glass to glass by 0.6 to 1.2 V, depending on the layer, so only the mean of many is a prediction. A state's shares are as the DFT code divides it among the atoms, and another division would give other shares.", "zero_of_the_shifts": "The blank only adds HfO₂ to HfO₂, which should shift nothing, yet its vacuum step lies 0.26 ± 0.05 V from that of the stack with no layer, for an unknown cause. So the zero of these shifts is unsure by about that much, and those from the blank were mostly more negative than the measured ones.", "threshold_shift_of_all_cells_V": {"mean": -0.577, "standard_error": 0.077, "cells": 125, "mean_from_the_stack_with_no_layer": -0.313}, "r2SCAN": {"vacuum_step_hafnia_less_silica_eV": 0.892, "slab_gap_eV": 3.159, "highest_filled_state_shares": {"Si": 0.0, "O": 0.96, "Hf": 0.04, "Tl": 0.0, "Nb": 0.0}, "lowest_empty_state_shares": {"Si": 0.02, "O": 0.37, "Hf": 0.04, "Tl": 0.05, "Nb": 0.52}, "threshold_shift_V": -2.133, "largest_force_left_eV_per_angstrom": 0.058, "dopants": {"Nb": {"effective_coordination_number": 4.37, "oxygen_bond_angstrom": 1.895, "share_of_its_oxygens_on_Si": 0.28, "share_of_its_oxygens_on_Hf": 0.56}, "Tl": {"effective_coordination_number": 4.92, "oxygen_bond_angstrom": 2.81, "share_of_its_oxygens_on_Si": 0.52, "share_of_its_oxygens_on_Hf": 0.43}}, "Si_O_Si_bridges": 44, "oxygens_on_one_Si": 8, "O_O_bonds": 0}, "structure_from_the_learned_potentials": {"cell_angstrom": [10.5, 10.5, 30.0], "elements": "Si Si O O O O Si Si O Si Si Si O O Si O O O O O Si Si Si O Si Si O O Si Si O Si O O O O O Si Si O O O O O O O O O O O Si O Si O O O Si O O O Si O O O O O O O O Si Si O O O O O Hf Hf Hf O O O Hf O O O O O Hf O Hf O Hf O O O O Hf O O Hf O Hf Hf Hf O O Hf Hf O Hf O O O O O Hf O O O O O Hf Hf Hf O Hf O Hf O O O O O O Hf O O O O O Hf O Hf O O O O Tl O Nb Tl Tl Nb Tl O Nb O O O O O Nb O", "tags": "11101110100010000010101010011111000100001110011001001010010111100110010111211111121212222121212112221222111211222212111221212112221111222222112111111111111111111111", "positions_angstrom": [[1.794, 0.51, 12.514], [8.129, 1.038, 9.422], [1.961, 5.76, 9.844], [2.651, 1.291, 7.471], [2.556, 10.101, 13.577], [7.839, 6.94, 13.003], [4.615, 7.939, 12.421], [8.625, 1.405, 6.362], [5.004, 6.434, 11.992], [2.862, 2.906, 7.402], [1.826, 6.92, 8.755], [10.411, 3.842, 6.312], [4.054, 8.013, 13.891], [6.499, 3.457, 7.635], [7.624, 4.631, 7.679], [4.256, 3.054, 6.48], [7.015, 5.874, 6.856], [8.949, 10.359, 5.939], [8.499, 9.446, 12.418], [7.37, 8.236, 5.814], [9.226, 0.327, 12.065], [3.783, 0.12, 7.509], [2.503, 4.278, 10.163], [3.461, 9.398, 6.478], [7.49, 8.211, 12.1], [7.291, 8.768, 9.02], [8.755, 1.414, 8.005], [7.822, 3.879, 13.917], [8.822, 3.136, 12.908], [7.547, 3.894, 10.449], [8.398, 1.591, 12.65], [1.333, 3.398, 12.581], [2.096, 7.242, 5.609], [6.136, 8.044, 8.13], [7.091, 1.838, 5.876], [1.832, 4.806, 13.229], [9.135, 4.276, 7.225], [0.604, 6.722, 6.096], [6.324, 7.329, 6.666], [3.176, 3.6, 8.86], [2.22, 2.057, 12.822], [3.485, 9.168, 16.489], [7.36, 2.34, 9.999], [7.843, 4.937, 9.243], [9.776, 2.42, 5.73], [7.549, 8.009, 10.442], [1.662, 8.354, 9.545], [1.421, 3.504, 6.895], [3.222, 7.095, 7.932], [8.795, 3.958, 11.472], [3.409, 7.758, 6.453], [8.639, 8.682, 8.061], [4.947, 4.847, 12.017], [4.869, 7.239, 5.945], [3.694, 8.507, 11.21], [10.0, 7.893, 5.831], [8.78, 8.806, 6.412], [2.198, 0.106, 10.981], [7.026, 10.352, 9.268], [6.223, 4.247, 11.256], [1.16, 5.542, 14.56], [4.847, 4.221, 13.499], [1.268, 3.558, 10.943], [5.224, 0.85, 7.284], [3.758, 9.966, 8.97], [5.107, 0.86, 18.867], [3.684, 4.287, 11.226], [0.204, 5.249, 5.475], [0.657, 6.54, 7.713], [2.82, 9.354, 10.156], [5.748, 2.313, 6.763], [9.276, 0.543, 10.445], [9.126, 4.651, 16.451], [6.433, 2.446, 20.815], [7.936, 2.479, 24.519], [8.607, 10.353, 15.628], [7.644, 7.516, 18.268], [5.405, 4.182, 20.357], [4.758, 7.362, 20.396], [2.688, 4.016, 18.096], [2.214, 1.697, 17.014], [2.686, 5.983, 24.513], [0.472, 7.715, 20.167], [10.378, 2.482, 24.462], [0.879, 9.539, 20.913], [7.938, 5.977, 24.514], [2.679, 9.482, 24.517], [10.331, 7.734, 22.505], [9.082, 7.73, 24.092], [6.598, 4.626, 15.944], [6.496, 9.478, 22.992], [1.224, 2.529, 20.922], [9.083, 0.728, 24.094], [1.174, 5.914, 20.766], [7.609, 4.225, 22.702], [9.227, 7.727, 19.428], [7.77, 9.818, 18.233], [3.83, 0.73, 24.092], [5.082, 0.729, 22.507], [7.611, 0.726, 22.706], [2.025, 4.193, 20.021], [5.082, 7.728, 22.505], [3.83, 7.731, 24.089], [3.832, 4.231, 24.094], [0.329, 0.859, 20.291], [6.194, 9.834, 20.801], [1.386, 4.489, 15.752], [1.246, 5.983, 22.986], [7.095, 0.743, 19.676], [6.211, 5.986, 20.939], [6.496, 5.977, 22.991], [7.61, 7.73, 22.704], [5.082, 4.229, 22.509], [10.333, 0.73, 22.506], [7.642, 5.549, 18.716], [10.379, 5.982, 24.459], [8.3, 5.752, 15.038], [1.048, 9.507, 15.886], [3.629, 9.011, 20.542], [2.36, 7.734, 22.698], [2.361, 0.733, 22.7], [3.748, 2.909, 20.199], [6.495, 2.476, 22.992], [3.941, 2.379, 18.069], [1.243, 9.483, 22.987], [8.946, 1.157, 20.123], [4.158, 0.342, 20.585], [10.374, 9.483, 24.461], [1.246, 2.482, 22.989], [2.685, 2.482, 24.518], [5.701, 7.663, 18.708], [6.166, 1.584, 14.176], [7.841, 7.228, 16.292], [5.996, 8.824, 12.378], [5.121, 9.478, 24.46], [9.083, 4.227, 24.089], [5.127, 2.478, 24.466], [5.128, 5.982, 24.465], [7.931, 9.479, 24.525], [2.361, 4.232, 22.702], [3.779, 5.609, 20.078], [7.614, 4.008, 17.596], [10.332, 4.228, 22.504], [1.927, 9.904, 17.757], [1.903, 6.93, 14.92], [10.393, 3.14, 13.264], [0.075, 0.095, 18.297], [0.353, 3.592, 18.745], [10.069, 6.488, 11.63], [7.694, 1.94, 17.802], [8.966, 0.544, 17.186], [5.341, 1.025, 11.917], [4.106, 6.006, 17.048], [5.773, 3.208, 14.807], [6.229, 9.523, 15.459], [10.079, 2.046, 16.451], [0.941, 3.151, 17.044], [2.509, 0.66, 19.326], [0.209, 0.298, 12.651], [4.624, 2.71, 16.141], [10.133, 5.911, 14.191], [1.6, 8.163, 18.59], [2.486, 8.766, 14.996], [5.58, 3.72, 18.396]]}, "structure_after_r2SCAN": {"cell_angstrom": [10.5, 10.5, 30.0], "elements": "Si Si O O O O Si Si O Si Si Si O O Si O O O O O Si Si Si O Si Si O O Si Si O Si O O O O O Si Si O O O O O O O O O O O Si O Si O O O Si O O O Si O O O O O O O O Si Si O O O O O Hf Hf Hf O O O Hf O O O O O Hf O Hf O Hf O O O O Hf O O Hf O Hf Hf Hf O O Hf Hf O Hf O O O O O Hf O O O O O Hf Hf Hf O Hf O Hf O O O O O O Hf O O O O O Hf O Hf O O O O Tl O Nb Tl Tl Nb Tl O Nb O O O O O Nb O", "tags": "11101110100010000010101010011111000100001110011001001010010111100110010111211111121212222121212112221222111211222212111221212112221111222222112111111111111111111111", "positions_angstrom": [[1.808, 0.514, 12.518], [8.13, 1.042, 9.43], [1.984, 5.761, 9.834], [2.651, 1.291, 7.471], [2.59, 10.106, 13.561], [7.858, 6.975, 12.976], [4.632, 7.952, 12.382], [8.625, 1.405, 6.362], [5.041, 6.463, 11.903], [2.862, 2.906, 7.402], [1.826, 6.92, 8.755], [10.411, 3.842, 6.312], [4.108, 8.008, 13.863], [6.499, 3.457, 7.635], [7.624, 4.631, 7.679], [4.256, 3.054, 6.48], [7.015, 5.874, 6.856], [8.949, 10.359, 5.939], [8.495, 9.48, 12.403], [7.37, 8.236, 5.814], [9.24, 0.351, 12.066], [3.783, 0.12, 7.509], [2.526, 4.284, 10.177], [3.461, 9.398, 6.478], [7.494, 8.24, 12.077], [7.291, 8.768, 9.02], [8.755, 1.414, 8.005], [7.877, 3.918, 13.922], [8.855, 3.163, 12.91], [7.566, 3.902, 10.461], [8.418, 1.621, 12.64], [1.364, 3.412, 12.588], [2.096, 7.242, 5.609], [6.136, 8.044, 8.13], [7.091, 1.838, 5.876], [1.875, 4.815, 13.226], [9.135, 4.276, 7.225], [0.604, 6.722, 6.096], [6.324, 7.329, 6.666], [3.176, 3.6, 8.86], [2.243, 2.063, 12.811], [3.605, 9.192, 16.484], [7.373, 2.354, 9.99], [7.843, 4.937, 9.243], [9.776, 2.42, 5.73], [7.574, 8.01, 10.424], [1.652, 8.367, 9.514], [1.421, 3.504, 6.895], [3.222, 7.095, 7.932], [8.824, 3.976, 11.467], [3.409, 7.758, 6.453], [8.639, 8.682, 8.061], [4.976, 4.879, 12.02], [4.869, 7.239, 5.945], [3.67, 8.496, 11.19], [10.0, 7.893, 5.831], [8.78, 8.806, 6.412], [2.181, 0.111, 10.97], [7.026, 10.352, 9.268], [6.242, 4.244, 11.267], [1.229, 5.563, 14.572], [4.888, 4.324, 13.525], [1.293, 3.562, 10.945], [5.224, 0.85, 7.284], [3.758, 9.966, 8.97], [5.244, 0.906, 18.896], [3.717, 4.301, 11.224], [0.204, 5.249, 5.475], [0.657, 6.54, 7.713], [2.807, 9.361, 10.152], [5.748, 2.313, 6.763], [9.288, 0.556, 10.44], [9.214, 4.707, 16.459], [6.578, 2.466, 20.836], [8.089, 2.498, 24.548], [8.766, 10.447, 15.66], [7.771, 7.552, 18.296], [5.542, 4.211, 20.408], [4.898, 7.383, 20.446], [2.829, 4.063, 18.134], [2.345, 1.746, 17.067], [2.84, 6.002, 24.542], [0.593, 7.732, 20.224], [10.531, 2.5, 24.491], [1.017, 9.549, 20.939], [8.092, 5.996, 24.543], [2.833, 9.501, 24.546], [10.485, 7.753, 22.534], [9.236, 7.749, 24.121], [6.689, 4.67, 15.98], [6.649, 9.497, 23.021], [1.372, 2.541, 20.943], [9.237, 0.746, 24.123], [1.314, 5.941, 20.801], [7.762, 4.244, 22.731], [9.369, 7.769, 19.437], [7.875, 9.836, 18.231], [3.983, 0.748, 24.121], [5.235, 0.747, 22.536], [7.764, 0.745, 22.735], [2.146, 4.225, 20.078], [5.236, 7.746, 22.534], [3.983, 7.75, 24.118], [3.986, 4.249, 24.123], [0.485, 0.868, 20.323], [6.34, 9.857, 20.823], [1.468, 4.517, 15.758], [1.4, 6.002, 23.015], [7.226, 0.772, 19.707], [6.359, 6.01, 20.957], [6.65, 5.996, 23.02], [7.763, 7.749, 22.733], [5.235, 4.248, 22.538], [10.487, 0.748, 22.535], [7.795, 5.584, 18.737], [10.532, 6.001, 24.488], [8.372, 5.779, 15.088], [1.152, 9.499, 15.925], [3.774, 9.037, 20.596], [2.513, 7.753, 22.727], [2.514, 0.752, 22.73], [3.887, 2.932, 20.22], [6.648, 2.494, 23.021], [4.075, 2.423, 18.117], [1.397, 9.502, 23.016], [9.107, 1.174, 20.06], [4.299, 0.364, 20.632], [10.527, 9.502, 24.49], [1.4, 2.501, 23.018], [2.838, 2.501, 24.547], [5.835, 7.69, 18.745], [6.197, 1.672, 14.175], [7.923, 7.288, 16.303], [5.998, 8.858, 12.301], [5.274, 9.497, 24.488], [9.236, 4.246, 24.118], [5.28, 2.497, 24.495], [5.282, 6.001, 24.494], [8.085, 9.498, 24.554], [2.514, 4.251, 22.731], [3.922, 5.635, 20.116], [7.717, 4.039, 17.638], [10.486, 4.247, 22.533], [2.068, 9.88, 17.809], [1.959, 6.956, 14.914], [10.424, 3.148, 13.26], [0.226, 0.086, 18.31], [0.488, 3.688, 18.794], [10.09, 6.547, 11.729], [7.799, 1.97, 17.839], [9.109, 0.584, 17.247], [5.328, 1.06, 12.002], [4.215, 6.062, 17.145], [5.83, 3.293, 14.827], [6.41, 9.544, 15.55], [10.188, 2.129, 16.572], [1.09, 3.207, 17.11], [2.64, 0.647, 19.359], [0.221, 0.306, 12.652], [4.701, 2.788, 16.156], [10.198, 5.923, 14.183], [1.748, 8.152, 18.638], [2.573, 8.784, 15.012], [5.714, 3.77, 18.424]]}, "run_times": ["melt and quench of 2 cells with the learned potential PET-MAD, 64 runs (164 atoms): 2,164 to 11,485 s each on 4 vCPUs (AMD EPYC, Intel Xeon).", "r²SCAN relaxation, 126 runs (164 atoms): 118 to 1,470 s each on 16 vCPUs (AMD EPYC, Intel Xeon).", "HSE06 single point, 4 runs (164 atoms): 446 to 1,003 s each on 16 vCPUs (AMD EPYC, Intel Xeon)."]}